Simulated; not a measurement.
{"formula": "MgMn3CrO8", "space_group": "Cm", "property": "Bader charges", "method": {"name": "r²SCAN+U (U = 1.7 eV on Mn and 1 eV on Cr), with Bader's analysis of the density", "program": "our DFT code", "known_error": "In our tests on over 100 crystals, our DFT code's and VASP's mean charges of an element differed by 0.01 e in the median, and by about 0.3 e at most, in perchlorates, where our DFT code's match a calculation with all the electrons."}, "notes": ["Sites are numbered by element in the order of the structure's list, and are given only where an element's atoms differ by 0.05 e or more.", "A Bader charge is not an oxidation state: in a salt it's usually smaller, and in an alloy it also counts how the atoms share the space.", "Our own script averages the atoms' charges, and gives any maximum of the density on a bond between two like atoms of a non-metal or metalloid to those atoms.", "The remaining notes are on the crystal's structure and ground state.", "In our tests on oxides, the gap in r²SCAN with a U missed measured ones by 0.5 eV on average, and was about as often too wide as too narrow.", "r²SCAN+U can choose the wrong magnetic order, or give one to a crystal that really has none."], "caution": "The crystal's structure or ground state is in some doubt; see the notes after the results.", "structure": {"cell": {"a": 10.148, "b": 5.749, "c": 5.814, "beta": 123.03}, "sites": [["Mg", "2a", 0, 0, 0], ["Mn", "2a", 0.3842, 0, 0.1288], ["Mn", "4b", 0.1314, 0.2557, 0.6225], ["Cr", "2a", 0.3836, 0, 0.6217], ["O", "2a", 0.1268, 0, 0.838], ["O", "2a", 0.1464, 0, 0.4118], ["O", "2a", 0.6156, 0, 0.8245], ["O", "2a", 0.6452, 0, 0.4271], ["O", "4b", 0.3618, 0.2271, 0.8609], ["O", "4b", 0.4125, 0.2239, 0.3963]], "relaxed_in": "r²SCAN+U (U = 1.7 eV on Mn and 1 eV on Cr)", "starting_structure": "a calculated one from the Materials Project"}, "values": {"mean_charges_e": {"Mg": 1.76, "Mn": 1.93, "Cr": 1.85, "O": -1.17}, "charges_of_unlike_sites_e": {"Mn1": 1.81, "Mn2": 1.99, "O1": -1.29, "O2": -1.27, "O3": -1.04, "O4": -1.04, "O5": -1.3, "O6": -1.08}, "mean_basin_volumes_Å3": {"Mg": 5.4, "Mn": 7.2, "Cr": 7.8, "O": 13.4}}, "ground_state": {"method": "r²SCAN+U", "program": "our DFT code", "energy_above_hull_meV_per_atom": 47, "magnetic_order": "antiferromagnetic"}, "notes_on_the_results": {"notes": ["The remaining notes are on the crystal's structure and ground state.", "Learned potentials relaxed some other structures of this formula and put them higher, and DFT didn't calculate them, so one may still be lower."]}, "run_times": {"this_property": ["Our DFT code, r²SCAN+U single point with Bader charges (26 atoms, 160 k-points, spin-polarised): 97 s on 16 vCPUs (AMD EPYC)."]}}